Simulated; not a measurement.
{"formula": "YNiZn2", "space_group": "Cmcm", "property": "optical response and colour of a metal", "method": {"name": "r²SCAN", "program": "dft", "known_error": "In our tests on 21 metals, its reflectance near 633 nm missed the measured one by 4 percentage points in the median, but by 19 to 28 in copper, TiN and AuAl₂, and in an earlier test by 38 in VN."}, "notes": ["The spectrum is that of independent particles, without local fields or spin–orbit coupling. The free electrons' damping isn't calculated, but taken as 0.1 eV. The transitions between bands are smeared by 0.1 eV, and their lifetimes, which would smooth peaks and dips, are left out.", "A reflectance is a flat surface's at normal incidence, and the colour is that of its mirror reflection in daylight. They and ε are means over polarisations. The film is free-standing and has that mean ε, and the sunlight is AM1.5G. The sphere is far smaller than the wavelength, and a value for a range is a mean over photon energy.", "The lowest plasmon is taken as the first energy at which ε₁ rises through zero with an ε₂ under 2, or under 5 if that zero is sharp. The strongest peak of energy loss can lie far higher. Over 8 eV ε₁ often grazes zero, so the plasmon can be many eV wide, and another zero could have counted. Its energy hasn't been tested against measurement."], "caution": "The crystal's structure or ground state is in some doubt; see the notes after the results.", "structure": {"cell": {"a": 3.768, "b": 18.362, "c": 4.03}, "sites": [["Y", "4c", 0, 0.1127, 0.25], ["Ni", "4c", 0, 0.3319, 0.25], ["Zn", "4c", 0, 0.4625, 0.25], ["Zn", "4c", 0, 0.7483, 0.25]], "relaxed_in": "r²SCAN", "starting_structure": "a calculated one from the Alexandria database"}, "values": {"unscreened_plasma_energy_of_free_electrons_eV": 5.53, "least_unscreened_plasma_energy_over_polarisations_eV": 3.86, "polarisation_of_plasmon_and_onset": "along c", "lowest_plasmon_eV": 13.37, "interband_onset_eV": null, "reflectance_percent": {"450 nm": 55, "550 nm": 62, "633 nm": 65, "650 nm": 66}, "permittivity_at_633_nm": {"ε1": -9.9, "ε2": 15}, "interband_ε2": {"0.5 eV": 75, "0.75 eV": 43, "1 eV": 30, "1.25 eV": 22, "1.5 eV": 17, "2 eV": 14, "3 eV": 8.3, "5 eV": 5.3}, "plasmonic_quality_−ε1/ε2_at_633_nm": 0.68, "colour_CIELAB": {"L*": 83, "a*": 1, "b*": 6, "C*": 6}, "sunlight_absorbed_by_an_opaque_piece_percent": 31, "daylight_through_a_10_nm_film_percent": 33, "width_of_hyperbolic_range_eV": 0.0, "absorption_of_a_small_sphere_in_water_um2_per_um3": {"400 to 700 nm": 24, "700 to 1350 nm": 4.6}, "mean_interband_ε2_from_800_to_2500_nm": 34}, "ground_state": {"method": "r²SCAN", "program": "dft", "energy_above_hull_meV_per_atom": 36, "magnetic_order": "none"}, "notes_on_the_results": {"notes": ["The free electrons' plasma energy is 5.53 eV (5.9 along a, 3.9 along b and 6.5 along c). The plasmon is given for light polarised along c, where the crystal conducts best. That polarisation's ε₁ first rises through zero at 4.87 eV, but with an ε₂ of 4.2 that is too damped to count as a plasmon. With such a loss a zero counts only if its width is under a fifth of its energy, and this one's width is 1.92 eV. The lowest zero that is sharp, or has little loss, is the plasmon at 13.37 eV.", "For light polarised along c, the ε₂ of the transitions between bands is already over 1 at 0.3 eV, the lowest energy that is looked at, so no onset is given. A clear window, in which it stays under 1 just above the plasmon, is looked for only where the plasmon lies under 5 eV.", "At 633 nm, depending on the polarisation, it reflects 64% along a, 65% along b and 67% along c, a contrast of 3 points.", "The absorption of a small sphere of it in water has no strong, clear peak between 0.5 and 5 eV, but rises to 75 μm² per μm³ by 5 eV. The sphere's plasmon needs ε₁ near −3.5 and a small ε₂.", "From 3.49 eV to 3.96 eV, ε₁ is negative for one polarisation and positive for another, and that is the widest of several such stretches. But to count as hyperbolic it has to be larger in size than ε₂ in both, and no such range is 0.05 eV wide. Within that stretch it comes nearest at 3.64 eV, where ε is −2.4 + 6.9i along a, 0.70 + 6.4i along b and −4.0 + 6.4i along c.", "The remaining notes are on the crystal's structure and ground state.", "Another structure of this formula, one from OQMD in space group Cmcm too but with its atoms arranged differently, lies 32 meV per atom below the crystal."]}, "run_times": {"this_property": ["r²SCAN single point with independent-particle optics (8 atoms, 432 k-points, 120 bands, k·p interpolation between the k-points): 3.1 min on 4 vCPUs (Intel Xeon)."]}}